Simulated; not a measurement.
{"defect": "a vacancy of O", "place": "5.7 Å from the electrode's outer plane at interface 1, in the amorphous HfO₂", "stack": "amorphous HfO₂ between W(110) electrodes with 6.2 more O per nm²", "series": ["A vacancy of O, in a stack of amorphous HfO₂ between W(110) electrodes with 6.2 more O per nm², by its depth"], "model": "The clean cell has 250 atoms and an area of 114 Å², with sides of 10.4 and 11.0 Å. It repeats the electrode and the oxide with no vacuum, so it's a shorted capacitor with two interfaces, whose outer planes of metal are 19.9 Å apart. The electrode is 5 atomic planes of bcc W(110). It has r²SCAN's lattice. The oxide has 7 O atoms beyond its formula for each interface. So thin a glass lies partly in layers along the electrodes. The learned potential PET-MAD melted the oxide and cooled it over 19 ps to its bulk's density, with springs that kept the electrode whole and the layers from mixing. r²SCAN took the lowest of 3 such stacks, tried 28 local disturbances on it (none of the last round lowered it by over 0.06 eV), and relaxed its atoms and period. It is one model, and a real interface has many structures. A barrier comes from a straight line through the oxide's inner potentials, extended towards the metal, though in a glass they can bend. ", "method": "Plane-wave PAW DFT, with waves that fade out about a cutoff of 510 eV and end at 561, a shifted 2×2×1 k-mesh and 0.2 eV of Gaussian smearing, extrapolated to none. The meta-GGA r²SCAN and the screened hybrid HSE06 each relaxed all the atoms, and the meta-GGA LAK is a single point on r²SCAN's structures. Each functional's last run had a search for lower electronic states, and a free spin unless a note says otherwise. A hybrid gives the oxide the widest gap of these, and is the least suited to the metal. The learned potential PET-MAD relaxed 11 starts at this site. r²SCAN relaxed 3 of the resulting forms and the unrelaxed site, and then the lowest with its ions moved as for a higher and a lower charge. HSE06 began from r²SCAN's lowest, from any near rival of another charge, from the unrelaxed site, and with those moves if a level lay near the Fermi level. Before r²SCAN's lowest form was chosen, another learned potential relaxed 64 distortions of the best so far, and r²SCAN relaxed 1 of the new forms that it gave. The lattice is the clean stack's. Every formation energy includes r²SCAN's step to a 4×4×1 mesh, which is +0.02 eV. The oxide's band edges are its bulk's in the same functional, lined up by the potential at its inner atoms. A glass's lie in the tails of its bands. The cell is neutral, so any charge on the defect comes from the electrodes, whose Fermi level sets it. Every value is for this cell's 8.8 × 10¹³ defects per cm², with no correction to a lone defect. Inside the oxide that density favours smaller charges, lowers a positive defect's levels and raises a negative one's. No value has vibrations or temperature.", "known_errors": "Against 10 measured barriers for electrons, in stacks with stoichiometric interfaces, HSE06 was 1.34 eV off on average (42% of their size), mostly too low. That failed our check, as it did no better between like cases than predicting no change. Against 8 measured barriers for electrons, in stacks with oxidised interfaces, HSE06 was 0.80 eV off on average (25% of their size), mostly too low. That failed our check, as it did no better between like cases than predicting no change. A defect's shift of the barrier had the measured sign in 9 of 9 cases in HSE06, as a median over sites, though 7 of those medians were under 0.1 eV. No formation energy or size of a shift was checked. Where this model's barriers differ from a real gate's, a defect inside the oxide can take another charge there, and its energy differs by about its charge times that. In r²SCAN, doubling the cell's area (at one k-point) lowered the formation energies of charged defects inside the oxide by 0.07 to 0.21 eV in HfO₂ (four cases, averaging 3.5% of their mean size) and by 0.4 to 0.5 eV in SiO₂ (three, 23%). It moved two in amorphous Al₂O₃ by −0.1 and +0.7 eV, the second of which had rebuilt the small cell's glass, and two at an interface by up to 0.06 eV. A harder search, from other random starts, agreed within 0.02 eV in 22 of 23 sampled cases, and lowered one O vacancy in a glass by 1.4 eV (23%). Both used only PET-MAD. Further starts from another learned potential lowered 5 of 50 cases by over 0.1 eV, by a median of 0.4 eV (19%) and up to 4.8, and the method says whether this case had those. No search annealed, so a lower form can still be missed, above all in a glass.", "notes": ["In r²SCAN Hf169 has left its site, 6.0 Å from the electrode's outer plane at interface 1, in the amorphous HfO₂, for a place 1.7 Å away and 5.3 Å from the electrode's outer plane at interface 1, in the amorphous HfO₂. So the values are of the defect together with that rearrangement.", "In HSE06 and r²SCAN the bonding also changed over 5 Å from the defect (12 bonds), which is particular to this model, and the bands' shifts include that dipole. Atoms there moved by up to 1.3 Å, so in another cell the energy could differ by half an eV or more."], "conventions": "A formation energy exchanges atoms with O₂ molecules. Edges and peaks count from the Fermi level, and the near atoms' places from the defect, with z rising through the oxide from interface 1 to 2. The barrier runs from the Fermi level to the oxide's conduction edge, and HSE06's is for its own relaxed stack. The bands' shift fades towards a far electrode because the two are shorted. A peak is one in the density of Kohn–Sham states on the oxide's atoms near the defect, between −5 and +2.8 eV, and isn't a charge transition level. An orbital of both spins that lay wholly on those atoms would count as two states. The defect's charge state counts from the clean site, and is inferred from the count of electrons, the spin and the electrode's gain of Bader electrons, where those agree. Other charge states are given if they were found within 0.7 eV in r²SCAN, or 0.35 in HSE06. The electrode's gain is a tenth to four fifths of the charge, since the oxide's polarisation offsets part of it, and its outer layer can take part. The energy of moving this site's O atom elsewhere is the vacancy's formation energy plus that of the O in its new place, in a separate cell with r²SCAN's structure, so the two don't interact. A negative scavenging energy means that the electrode's interior would take it. An O that is added at the interface often takes another's site and pushes that one along it or into the oxide, so its energy depends on this model's structure.", "the_site_in_the_clean_stack_in_r²SCAN": [{"atom": "O82", "bonds_angstrom": ["Hf 2.06", "Hf 2.09", "Hf 2.22", "Hf 2.29"], "bader_charge": -1.33}], "formation_energy_eV": {"LAK": 5.01, "r²SCAN": 5.02}, "inferred_charge_state": {"HSE06": "+2", "LAK": "+2", "r²SCAN": "+2"}, "scavenging_energies_eV": {"between the electrode's inner atoms": {"LAK": 5.5, "r²SCAN": 5.09}}, "agreement_of_the_functionals": {"formation_energy": "the same sign in all, with a spread of 0.95 eV, or 20% of its mean size"}, "relaxed_structure": {"HSE06": {"bonds_angstrom": {"Hf137": {"O88": 2.04, "O209": 2.05, "O161": 2.08, "O217": 2.09, "O91": 2.09, "O216": 2.24}, "Hf169": {"O179": 2.07, "O92": 2.08, "O220": 2.14, "O167": 2.17, "O125": 2.21, "O104": 2.22, "O173": 2.26, "O107": 2.8}, "Hf193": {"O145": 2.0, "O91": 2.01, "O183": 2.06, "O242": 2.08, "O173": 2.24, "O112": 2.29}, "Hf95": {"O177": 1.98, "O224": 2.03, "O131": 2.14, "O242": 2.2, "O167": 2.23, "O140": 2.31, "O97": 2.32}}, "distances_across_the_vacancy_angstrom": {"Hf137–Hf169": {"now": 4.89, "clean": 3.27}, "Hf169–Hf95": {"now": 4.13, "clean": 3.28}, "Hf169–Hf193": {"now": 4.31, "clean": 3.35}, "Hf137–Hf193": {"now": 3.64, "clean": 3.39}, "Hf193–Hf95": {"now": 4.01, "clean": 3.78}, "Hf137–Hf95": {"now": 4.33, "clean": 3.94}}, "new_bonds_between_host_atoms_angstrom": {"Hf95–O140": 2.31, "O99–Hf200": 2.21, "O100–Hf174": 2.32, "O104–Hf169": 2.22, "O105–Hf135": 2.54, "O107–Hf169": 2.8, "O115–Hf153": 2.35, "O119–Hf207": 2.19, "O125–Hf169": 2.21, "O132–Hf156": 2.17, "O149–Hf235": 2.36, "Hf151–O167": 2.22, "Hf151–O209": 2.18, "O152–Hf189": 2.36, "Hf169–O220": 2.14, "Hf189–O192": 2.14, "O195–Hf203": 2.34}, "broken_bonds_angstrom": {"W79–O134": 2.76, "O115–Hf151": 3.24, "O119–Hf235": 3.58, "Hf122–O192": 3.18, "Hf126–O195": 3.3, "O132–Hf151": 4.58, "O133–Hf227": 2.94, "O150–Hf153": 3.51, "Hf169–O209": 3.57}, "largest_move_of_a_host_atom_angstrom": {"within 5 Å": 1.77, "beyond": 1.32}, "near_atoms_angstrom": {"Hf137": [0.87, 0.36, 1.81], "O91": [-0.2, 1.62], "O209": [-0.58, 1.7, 1.27], "O242": [-0.27, -1.36, -1.82], "O131": [1.9, -0.11, -1.63], "O224": [0.49, 2.2], "Hf193": [-0.39, -2.49, -0.08], "Hf95": [0.1, 0.71, -2.44], "O167": [-1.83, 1.35, -1.53], "O173": [-2.36, -0.42], "O217": [2.22, 1.67, 0.9], "O216": [2.63, -0.85, 1.14], "O145": [1.58, -2.71, -0.36], "Hf151": [-1.28, 3.08, -0.26], "Hf146": [3.35, 0.48, -0.36], "Hf169": [-3.49, 0.5, -0.41], "Hf94": [1.8, -1.98, -2.59], "O92": [-3.44, -0.26, 1.53], "O88": [1.04, 1.8, 3.25], "O161": [1.3, -0.59, 3.61], "O179": [-3.09, 2.33, 0.48], "O140": [-1.64, 0.08, -3.81], "O97": [0.88, -0.8, -4.01], "O183": [-1.78, -3.8, 0.68], "O112": [-1.21, -3.8, -1.76], "O220": [-3.69, -0.42, -2.33], "O177": [0.78, 1.81, -3.94], "O107": [4.64, -0.86], "O125": [-4.52, 1.97, -1.69], "O104": [5.06, 1.17, 0.65]}}, "r²SCAN": {"bonds_angstrom": {"Hf137": {"O209": 2.04, "O88": 2.05, "O91": 2.08, "O217": 2.11, "O161": 2.13, "O216": 2.18}, "Hf169": {"O92": 2.05, "O179": 2.11, "O220": 2.13, "O167": 2.19, "O173": 2.22, "O125": 2.24, "O104": 2.28, "O107": 2.69}, "Hf193": {"O91": 2.01, "O145": 2.02, "O183": 2.12, "O132": 2.23, "O242": 2.24, "O112": 2.31, "O173": 2.51}, "Hf95": {"O177": 1.99, "O224": 2.05, "O131": 2.13, "O242": 2.22, "O167": 2.25, "O140": 2.28, "O97": 2.31}}, "distances_across_the_vacancy_angstrom": {"Hf137–Hf169": {"now": 4.87, "clean": 3.27}, "Hf169–Hf95": {"now": 4.15, "clean": 3.29}, "Hf169–Hf193": {"now": 4.55, "clean": 3.35}, "Hf137–Hf193": {"now": 3.68, "clean": 3.41}, "Hf193–Hf95": {"now": 4.23, "clean": 3.79}, "Hf137–Hf95": {"now": 4.27, "clean": 3.94}}, "new_bonds_between_host_atoms_angstrom": {"Hf95–O97": 2.31, "Hf95–O140": 2.28, "O99–Hf200": 2.56, "O104–Hf169": 2.28, "O107–Hf169": 2.69, "O115–Hf153": 2.74, "Hf122–O142": 2.15, "O125–Hf169": 2.24, "O132–Hf193": 2.23, "Hf135–O238": 2.51, "Hf151–O167": 2.19, "Hf151–O209": 2.19, "Hf169–O220": 2.13, "Hf189–O192": 2.16}, "broken_bonds_angstrom": {"W79–O134": 2.73, "O115–Hf151": 3.24, "Hf122–O192": 3.2, "O132–Hf151": 4.13, "O150–Hf153": 2.96, "Hf169–O209": 3.53}, "largest_move_of_a_host_atom_angstrom": {"within 5 Å": 1.74, "beyond": 1.13}}}, "other_minima_without_the_electronic_search": {"HSE06": [{"eV_higher": 1.35}, {"eV_higher": 1.76}], "r²SCAN": [{"eV_higher": 0.62}, {"eV_higher": 0.94, "spin_in_the_oxide_muB": 1.0}]}, "electrons": {"HSE06": {"oxide_edges_nearest_the_defect_in_the_clean_stack_eV": {"valence": -4.13}, "those_edges_as_the_layer_of_defects_shifts_them_eV": {"valence": -4.09, "conduction": 1.47}, "peaks_that_it_adds_in_that_gap": "none found", "bader_electrons_gained_by_the_electrode": 0.81, "bader_charges": {"Hf137": 2.72, "Hf169": 2.73, "Hf193": 2.73, "Hf95": 2.74}, "their_changes_from_the_clean_stack": {"Hf137": -0.03, "Hf169": -0.01, "Hf193": -0.02, "Hf95": -0.01}, "spin_on_the_near_atoms_muB": 0.0, "shift_of_the_oxide's_bands_eV_by_distance_from_that_interface": {"4 Å": -0.04, "8 Å": -0.06, "11 Å": -0.13, "14 Å": -0.12, "16 Å": -0.06}}, "LAK": {"oxide_edges_nearest_the_defect_in_the_clean_stack_eV": {"valence": -3.49}, "those_edges_as_the_layer_of_defects_shifts_them_eV": {"valence": -3.49}, "peaks_that_it_adds_in_that_gap": "none found", "bader_electrons_gained_by_the_electrode": 0.84, "bader_charges": {"Hf137": 2.72, "Hf169": 2.73, "Hf193": 2.77, "Hf95": 2.74}, "their_changes_from_the_clean_stack": {"Hf137": -0.03, "Hf169": -0.01, "Hf193": 0.01, "Hf95": -0.01}, "spin_on_the_near_atoms_muB": 0.0, "shift_of_the_oxide's_bands_eV_by_distance_from_that_interface": {"4 Å": -0.06, "8 Å": 0.03, "11 Å": -0.1, "14 Å": -0.02, "16 Å": -0.05}}, "r²SCAN": {"oxide_edges_nearest_the_defect_in_the_clean_stack_eV": {"valence": -3.38}, "those_edges_as_the_layer_of_defects_shifts_them_eV": {"valence": -3.38}, "peaks_that_it_adds_in_that_gap": "none found", "bader_electrons_gained_by_the_electrode": 0.8, "bader_charges": {"Hf137": 2.67, "Hf169": 2.68, "Hf193": 2.72, "Hf95": 2.69}, "their_changes_from_the_clean_stack": {"Hf137": -0.03, "Hf169": -0.01, "Hf193": 0.01, "Hf95": -0.01}, "spin_on_the_near_atoms_muB": 0.0, "shift_of_the_oxide's_bands_eV_by_distance_from_that_interface": {"4 Å": -0.06, "8 Å": 0.03, "11 Å": -0.1, "14 Å": -0.02, "16 Å": -0.05}}}, "run_times": ["search of the defect's forms with the learned potential PET-MAD, 3 runs (249 to 251 atoms): 212 to 427 s each on 16 vCPUs (AMD EPYC, Intel Xeon).", "relaxation with r²SCAN, 16 runs (250 to 251 atoms): 175 to 1,103 s each on 16 vCPUs (AMD EPYC, Intel Xeon).", "single point with r²SCAN, 9 runs (249 to 251 atoms): 298 to 1,359 s each on 32 vCPUs (AMD EPYC, Intel Xeon).", "relaxation with r²SCAN, 7 runs (249 atoms): 643 to 1,676 s each on 32 vCPUs (AMD EPYC, Intel Xeon).", "relaxations with a learned potential, and not DFT, 3 runs (249 to 251 atoms): 10 to 15 s each on one shared H100.", "single point with HSE06 (250 atoms): 222 s on one H100.", "relaxation with HSE06, 5 runs (249 to 250 atoms): 41 to 122 s each on one H200.", "single point with HSE06, 4 runs (249 to 251 atoms): 219 to 233 s each on one H200.", "single point with LAK, 5 runs (249 to 251 atoms): 974 to 1,913 s each on 32 vCPUs (AMD EPYC, Intel Xeon).", "survey of an interstitial's places with the learned potential PET-MAD, 2 runs (251 atoms): 118 to 229 s each on 16 vCPUs (AMD EPYC).", "single point with PBEsol, 3 runs (250 to 251 atoms): 487 to 795 s each on 32 vCPUs (AMD EPYC)."]}